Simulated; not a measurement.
{"formula": "La5AuSe4", "space_group": "Immm", "property": "electric field gradients and quadrupole couplings", "method": {"name": "r²SCAN+rVV10", "program": "dft", "known_error": "These runs use's own PAW data, which differ from the ground state's."}, "notes": ["The gradients are for atoms at rest. Vzz is the tensor's principal value of largest size. A coupling is the size of eQVzz/h, for the isotope's tabulated quadrupole moment Q (Stone, IAEA, INDC(NDS)-0833, 2021). A site's number counts its element's sites in the structure's order.", "Spin–orbit coupling is left out, which can move the gradients at and beside Au. In our tests it moved some heavy elements' by next to nothing, and Bi's in Bi₂Se₃ by over half."], "structure": {"cell": {"a": 4.279, "b": 6.144, "c": 21.75}, "sites": [["La", "2a", 0, 0, 0], ["La", "4i", 0, 0, 0.199], ["La", "4i", 0, 0, 0.4002], ["Au", "2d", 0.5, 0, 0.5], ["Se", "4j", 0.5, 0, 0.1011], ["Se", "4j", 0.5, 0, 0.299]], "relaxed_in": "r²SCAN+rVV10", "starting_structure": "a calculated one from the Alexandria database"}, "values": {"sites": {"La1": {"Vzz_1e21_V_per_m2": -6.82, "asymmetry": 0.27, "isotope": "139La", "quadrupole_coupling_size_MHz": 34.0, "highest_NQR_line_MHz": 7.23}, "La2": {"Vzz_1e21_V_per_m2": 2.33, "asymmetry": 0.09, "isotope": "139La", "quadrupole_coupling_size_MHz": 11.6, "highest_NQR_line_MHz": 2.49}, "La3": {"Vzz_1e21_V_per_m2": -2.34, "asymmetry": 0.06, "isotope": "139La", "quadrupole_coupling_size_MHz": 11.7, "highest_NQR_line_MHz": 2.5}, "Au": {"Vzz_1e21_V_per_m2": -23.4, "asymmetry": 0.67, "Vzz_axis": "along b (towards a neighbouring La)", "isotope": "197Au", "quadrupole_coupling_size_MHz": 309, "highest_NQR_line_MHz": 165}, "Se1": {"Vzz_1e21_V_per_m2": -0.42, "asymmetry": 0.17}, "Se2": {"Vzz_1e21_V_per_m2": -0.98, "asymmetry": 0.5}}}, "ground_state": {"method": "r²SCAN+rVV10", "program": "dft", "energy_above_hull_meV_per_atom": 24, "magnetic_order": "none"}, "notes_on_the_results": {"notes": ["By Löwdin's projections in the DFT code, Au's d orbitals hold 9.53 electrons, and dxy + dx²−y² − (dxz + dyz)/2 − dz² is 0.00, with z along the axis of Vzz. These counts move charge from anions to cations, so they compare only between sites with like neighbours, and to about 0.03 electron. A positive imbalance makes Vzz more positive, but uneven p orbitals, which aren't counted, often outweigh it.", "The gradient at Au is less sure than the known error says. Those of linear gold(I) were 11 to 38% too small, and those of square-planar gold(III) up to 1.9 mm/s off, most of all where the measured one is near zero.", "At La1, La2, La3, Se1 and Se2, a coarser mesh of k-points may change the gradient by up to a quarter, or by 0.04 × 10²¹ V/m² where it is small."]}, "run_times": {"this_property": ["r²SCAN+rVV10 single point with electric field gradients (10 atoms, 1,620 k-points): 49 s on 16 vCPUs (Intel Xeon).", "r²SCAN+rVV10 single point with electric field gradients on a coarser k-mesh as a check (10 atoms, 675 k-points): 2.5 min on 4 vCPUs (Intel Xeon).", "r²SCAN+rVV10 single point (10 atoms, 336 k-points): 20 s on 16 vCPUs (AMD EPYC).", "Together these used 28 vCPU-minutes."]}}